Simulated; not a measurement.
{"material": "amorphous SiO₂/largely crystalline HfO₂ with an oxide layer of 75% Sn and 25% Sc", "family": "dipole layers between amorphous silica and largely crystalline hafnia", "design": {"dopant": "Sc", "codopant": "Sn", "share": 75}, "added_cations_1e14_per_cm2": {"Sc": 1.81, "Sn": 5.44}, "method": "Learned potentials made this structure. NEP89 quenched the two films, and PET-MAD relaxed them, and then, with every mass set to 25 u, melted the middle of the stack at 5000 K, held it at 3200 K for 4.5 ps, cooled it to 1400 K in 9 ps and then to 100 K, and relaxed it. r²SCAN at 500 eV (PAW, Γ point, dipole correction) then relaxed it for up to 12 steps, towards 0.12 eV/Å. Atoms tagged 0 stayed where the potentials put them, and those tagged 2 moved as one body. The undoped stacks' and crystalline oxides' values were calculated beforehand in the DFT code, with the same PAW files. A threshold shift is the vacuum step of a blank, which is the same stack with a layer of HfO₂, less this stack's.", "check_against_measurements": "This method missed its check: for six elements, differences between mean shifts were 0.32 V off, where 0.25 was allowed and predicting no change gives 0.44. That supports a large change's direction, and not its size. The other quantities are unchecked. Measured with Sc alone, in other stacks: −0.05 V for a whole film of its oxide, with fixed charge taken out (Adachi et al., ECS Transactions 11(4), 157, 2007). No measured shift was compared for Sn.", "limits": "There is no silicon channel, gate metal or fixed charge, and the layer was put at the interface by hand. The potentials have no explicit long-range electrostatics. PET-MAD's energies favour large dipoles more than r²SCAN's do, so it probably exaggerates differences between layers. The slab's free faces can set its gap. The melt's height is fixed by an assumed volume for each oxide, which the added thickness mostly repeats.", "note": "This is one small glass. Its step scatters from glass to glass by 0.6 to 1.2 V, depending on the layer, so only the mean of many is a prediction. A state's shares are as the DFT code divides it among the atoms, and another division would give other shares.", "zero_of_the_shifts": "The blank only adds HfO₂ to HfO₂, which should shift nothing, yet its vacuum step lies 0.26 ± 0.05 V from that of the stack with no layer, for an unknown cause. So the zero of these shifts is unsure by about that much, and those from the blank were mostly more negative than the measured ones. This layer's mean shift is negative from the blank and positive from the stack with no layer, so the calculation doesn't show which way it moves a threshold.", "threshold_shift_of_all_cells_V": {"mean": -0.063, "standard_error": 0.071, "cells": 120, "mean_from_the_stack_with_no_layer": 0.221}, "r2SCAN": {"vacuum_step_hafnia_less_silica_eV": -2.126, "slab_gap_eV": 3.162, "highest_filled_state_shares": {"O": 0.96, "Si": 0.04, "Hf": 0.0, "Sn": 0.0, "Sc": 0.0}, "lowest_empty_state_shares": {"O": 0.57, "Si": 0.03, "Hf": 0.04, "Sn": 0.33, "Sc": 0.03}, "threshold_shift_V": 0.123, "largest_force_left_eV_per_angstrom": 0.118, "dopants": {"Sc": {"effective_coordination_number": 6.11, "oxygen_bond_angstrom": 2.154, "share_of_its_oxygens_on_Si": 0.5, "share_of_its_oxygens_on_Hf": 0.5}, "Sn": {"effective_coordination_number": 4.73, "oxygen_bond_angstrom": 2.014, "share_of_its_oxygens_on_Si": 0.59, "share_of_its_oxygens_on_Hf": 0.44}}, "Si_O_Si_bridges": 36, "oxygens_on_one_Si": 24, "O_O_bonds": 0}, "structure_from_the_learned_potentials": {"cell_angstrom": [10.5, 10.5, 30.0], "elements": "O O Si O Si Si Si O O O O Si O O O O O O O Si O Si O Si O Si Si O O Si O Si O O O O O Si O O Si O Si Si O O Si O O O O Si Si O O O Si O Si O O O O O O O O Si O Si Si O Hf O O Hf O Hf O O Hf O Hf O O O O O Hf Hf O O Hf O O O O Hf O O Hf O O O O O O O Hf Hf O O O O Hf O Hf O Hf Hf O O Hf Hf Hf O O Hf O O Hf O Hf O O O O Hf O Hf O O O O O O O Sn O O O Sc O O O Sc Sn O O Sn O O O Sn O Sn Sn", "tags": "01110001101101101001010101101101101111000100010111111011000110001001110122111111122221211221121121211211112212212122222112221121222221112211212111111111111111111111111", "positions_angstrom": [[1.367, 3.552, 9.251], [10.383, 2.815, 11.022], [6.991, 4.735, 9.75], [0.536, 6.141, 13.591], [2.68, 0.043, 7.456], [1.785, 3.06, 7.754], [7.221, 2.867, 6.14], [1.134, 3.844, 17.005], [1.045, 10.422, 12.027], [1.906, 1.447, 7.688], [2.897, 8.908, 18.908], [0.754, 7.702, 13.372], [5.672, 4.278, 8.843], [8.452, 1.647, 11.906], [5.156, 6.867, 12.628], [3.459, 10.0, 8.802], [6.045, 2.035, 12.773], [0.466, 3.497, 6.829], [2.461, 7.602, 8.781], [0.377, 2.456, 17.363], [6.526, 1.433, 5.738], [8.556, 5.867, 16.304], [8.234, 2.994, 7.492], [7.584, 9.378, 10.716], [9.153, 5.465, 6.762], [6.661, 6.824, 12.003], [7.208, 0.937, 12.571], [6.089, 9.77, 6.972], [2.294, 7.999, 13.82], [2.63, 8.25, 17.358], [8.081, 5.749, 9.08], [0.208, 9.374, 11.131], [0.295, 3.635, 13.932], [5.876, 3.805, 6.352], [9.702, 6.012, 17.464], [7.053, 7.866, 10.818], [6.58, 5.425, 11.172], [1.412, 3.262, 10.862], [10.291, 7.312, 8.075], [7.688, 7.738, 7.55], [4.943, 3.433, 7.663], [3.815, 2.024, 14.178], [8.811, 6.591, 7.883], [9.366, 3.856, 6.609], [3.839, 0.305, 6.308], [3.635, 8.537, 10.911], [5.399, 0.698, 6.704], [1.677, 4.57, 11.816], [8.744, 4.268, 12.472], [4.811, 6.618, 20.87], [10.221, 8.591, 14.276], [9.191, 4.014, 14.015], [8.85, 3.093, 11.352], [5.242, 8.067, 8.762], [7.841, 3.42, 10.152], [2.48, 2.164, 11.428], [3.756, 8.474, 9.334], [8.5, 3.417, 5.22], [6.584, 8.789, 8.14], [2.64, 4.781, 14.329], [9.093, 9.582, 11.238], [1.533, 9.385, 7.159], [3.312, 3.668, 7.453], [7.314, 9.8, 9.188], [4.133, 10.151, 13.375], [0.505, 9.265, 9.552], [5.182, 1.82, 7.895], [5.313, 2.662, 14.048], [5.968, 1.918, 15.396], [1.344, 4.771, 13.403], [1.046, 8.33, 8.338], [0.527, 7.924, 11.787], [8.252, 9.534, 23.246], [4.754, 0.47, 24.773], [2.046, 0.316, 14.858], [8.151, 8.755, 14.575], [1.322, 1.126, 17.688], [4.455, 5.265, 19.359], [6.368, 9.218, 18.686], [4.687, 9.238, 20.913], [1.187, 10.436, 19.47], [10.0, 5.402, 22.964], [1.248, 4.283, 23.25], [3.002, 0.146, 22.961], [3.001, 5.393, 22.955], [4.929, 6.965, 15.385], [10.002, 0.151, 22.953], [6.327, 3.944, 19.068], [7.977, 0.167, 19.346], [6.502, 6.869, 24.346], [1.25, 0.468, 24.774], [7.633, 6.718, 19.691], [4.599, 10.421, 18.958], [1.248, 2.91, 24.724], [4.686, 3.761, 21.048], [9.042, 9.944, 16.074], [4.747, 2.912, 24.728], [5.877, 7.928, 16.808], [3.0, 2.868, 22.768], [7.782, 7.334, 16.142], [6.616, 2.774, 20.733], [8.249, 5.722, 24.78], [1.482, 9.2, 21.063], [1.306, 3.967, 21.239], [8.261, 2.898, 14.642], [0.919, 1.578, 20.565], [10.001, 8.125, 22.767], [6.501, 8.123, 22.763], [6.431, 8.01, 20.548], [10.002, 6.872, 24.352], [4.752, 5.72, 24.769], [4.595, 4.272, 17.082], [10.002, 2.875, 22.766], [7.456, 1.53, 17.641], [3.002, 6.867, 24.343], [3.002, 8.119, 22.759], [10.003, 1.618, 24.348], [6.503, 0.15, 22.956], [6.502, 1.616, 24.351], [2.787, 2.73, 20.669], [5.144, 6.794, 18.281], [8.253, 0.468, 24.774], [1.251, 9.533, 23.245], [3.002, 1.616, 24.352], [10.056, 3.086, 20.605], [3.169, 0.914, 19.873], [8.251, 8.164, 24.719], [3.071, 7.888, 20.744], [4.751, 8.161, 24.717], [8.254, 2.91, 24.721], [4.751, 4.278, 23.249], [6.502, 5.398, 22.958], [8.252, 4.285, 23.251], [2.499, 6.296, 19.703], [4.614, 1.155, 17.383], [8.207, 4.163, 20.974], [1.254, 8.162, 24.718], [4.753, 9.532, 23.245], [9.807, 10.153, 18.996], [8.364, 5.124, 18.98], [1.254, 5.721, 24.775], [7.814, 9.428, 20.969], [6.496, 2.871, 22.77], [10.277, 5.022, 19.659], [5.927, 1.136, 19.862], [2.47, 6.637, 17.122], [7.801, 0.172, 13.879], [5.925, 2.794, 17.322], [6.602, 10.278, 11.634], [8.369, 1.683, 20.604], [2.894, 3.931, 19.084], [4.481, 0.232, 15.464], [8.991, 5.385, 14.864], [5.426, 4.235, 14.216], [7.548, 4.836, 17.072], [8.121, 1.27, 15.686], [3.912, 8.294, 12.79], [6.249, 9.5, 15.551], [3.952, 9.046, 16.748], [0.478, 10.377, 15.954], [1.206, 8.937, 17.089], [10.131, 1.793, 16.061], [9.836, 2.766, 18.576], [2.51, 0.909, 12.963], [7.609, 7.38, 13.225], [4.168, 5.212, 15.384], [1.267, 5.339, 18.315]]}, "structure_after_r2SCAN": {"cell_angstrom": [10.5, 10.5, 30.0], "elements": "O O Si O Si Si Si O O O O Si O O O O O O O Si O Si O Si O Si Si O O Si O Si O O O O O Si O O Si O Si Si O O Si O O O O Si Si O O O Si O Si O O O O O O O O Si O Si Si O Hf O O Hf O Hf O O Hf O Hf O O O O O Hf Hf O O Hf O O O O Hf O O Hf O O O O O O O Hf Hf O O O O Hf O Hf O Hf Hf O O Hf Hf Hf O O Hf O O Hf O Hf O O O O Hf O Hf O O O O O O O Sn O O O Sc O O O Sc Sn O O Sn O O O Sn O Sn Sn", "tags": "01110001101101101001010101101101101111000100010111111011000110001001110122111111122221211221121121211211112212212122222112221121222221112211212111111111111111111111111", "positions_angstrom": [[1.367, 3.552, 9.251], [10.184, 2.626, 10.911], [6.985, 4.717, 9.736], [0.19, 6.004, 13.623], [2.68, 0.043, 7.456], [1.785, 3.06, 7.754], [7.221, 2.867, 6.14], [0.668, 3.371, 17.042], [0.883, 10.258, 12.088], [1.906, 1.447, 7.688], [2.268, 8.418, 18.915], [0.497, 7.547, 13.338], [5.672, 4.278, 8.843], [8.213, 1.528, 11.991], [5.065, 6.799, 12.634], [3.459, 10.0, 8.802], [5.768, 1.864, 12.885], [0.466, 3.497, 6.829], [2.461, 7.602, 8.781], [0.016, 1.918, 17.384], [6.526, 1.433, 5.738], [8.191, 5.566, 16.41], [8.234, 2.994, 7.492], [7.483, 9.338, 10.719], [9.153, 5.465, 6.762], [6.564, 6.758, 11.987], [6.96, 0.802, 12.642], [6.089, 9.77, 6.972], [2.065, 7.755, 13.76], [2.18, 7.777, 17.34], [8.081, 5.749, 9.08], [0.081, 9.264, 11.107], [0.024, 3.451, 13.993], [5.876, 3.805, 6.352], [9.327, 5.697, 17.589], [6.982, 7.818, 10.83], [6.526, 5.376, 11.151], [1.208, 3.148, 10.838], [10.291, 7.312, 8.075], [7.688, 7.738, 7.55], [4.943, 3.433, 7.663], [3.497, 1.818, 14.27], [8.811, 6.591, 7.883], [9.366, 3.856, 6.609], [3.839, 0.305, 6.308], [3.602, 8.533, 10.907], [5.399, 0.698, 6.704], [1.302, 4.46, 11.811], [8.545, 4.059, 12.528], [4.201, 6.125, 20.9], [10.005, 8.506, 14.246], [8.908, 3.762, 14.086], [8.676, 2.93, 11.364], [5.242, 8.067, 8.762], [7.742, 3.349, 10.14], [2.25, 2.069, 11.497], [3.756, 8.474, 9.334], [8.5, 3.417, 5.22], [6.584, 8.789, 8.14], [2.359, 4.62, 14.225], [8.99, 9.541, 11.22], [1.533, 9.385, 7.159], [3.312, 3.668, 7.453], [7.314, 9.8, 9.188], [3.884, 9.954, 13.398], [0.505, 9.265, 9.552], [5.182, 1.82, 7.895], [5.015, 2.418, 14.182], [5.621, 1.564, 15.489], [0.994, 4.624, 13.402], [1.046, 8.33, 8.338], [0.319, 7.782, 11.744], [7.631, 8.998, 23.289], [4.133, -0.066, 24.816], [1.807, 0.034, 14.895], [7.685, 8.53, 14.704], [0.91, 0.572, 17.746], [3.89, 4.773, 19.383], [5.831, 8.777, 18.739], [4.072, 8.745, 20.918], [0.608, 9.96, 19.538], [9.378, 4.866, 23.008], [0.626, 3.747, 23.293], [2.381, -0.39, 23.005], [2.379, 4.857, 22.998], [4.503, 6.597, 15.476], [9.381, -0.385, 22.997], [5.813, 3.488, 19.11], [7.427, -0.334, 19.396], [5.88, 6.333, 24.39], [0.628, -0.068, 24.818], [7.15, 6.312, 19.83], [4.003, 9.933, 18.97], [0.626, 2.374, 24.768], [4.105, 3.276, 21.076], [8.664, 9.61, 16.124], [4.125, 2.376, 24.771], [5.455, 7.507, 16.901], [2.378, 2.332, 22.811], [7.401, 7.019, 16.237], [6.032, 2.276, 20.777], [7.627, 5.186, 24.824], [0.889, 8.691, 21.107], [0.704, 3.446, 21.284], [7.989, 2.627, 14.709], [0.367, 1.051, 20.68], [9.379, 7.589, 22.811], [5.879, 7.587, 22.807], [5.822, 7.532, 20.592], [9.38, 6.336, 24.396], [4.13, 5.184, 24.813], [4.088, 3.821, 17.21], [9.381, 2.339, 22.81], [6.991, 1.102, 17.71], [2.38, 6.331, 24.386], [2.38, 7.583, 22.802], [9.381, 1.082, 24.391], [5.881, -0.386, 23.0], [5.88, 1.08, 24.395], [2.202, 2.238, 20.722], [4.715, 6.337, 18.363], [7.631, -0.068, 24.817], [0.63, 8.997, 23.289], [2.38, 1.08, 24.396], [9.476, 2.542, 20.618], [2.62, 0.43, 19.924], [7.629, 7.628, 24.763], [2.456, 7.402, 20.774], [4.129, 7.625, 24.76], [7.632, 2.374, 24.765], [4.129, 3.742, 23.292], [5.88, 4.862, 23.001], [7.63, 3.749, 23.295], [1.89, 5.825, 19.701], [4.103, 0.732, 17.416], [7.619, 3.658, 21.02], [0.632, 7.626, 24.762], [4.131, 8.996, 23.289], [9.248, 9.617, 19.055], [7.808, 4.717, 19.089], [0.632, 5.185, 24.819], [7.198, 8.952, 21.036], [5.875, 2.335, 22.814], [9.704, 4.446, 19.673], [5.349, 0.673, 19.859], [2.098, 6.137, 17.14], [7.447, -0.04, 13.956], [5.401, 2.3, 17.416], [6.432, 10.179, 11.619], [7.786, 1.193, 20.638], [2.324, 3.448, 19.143], [4.027, -0.133, 15.493], [8.68, 5.1, 14.984], [5.098, 3.968, 14.483], [7.144, 4.558, 17.155], [7.809, 1.007, 15.776], [3.689, 8.101, 12.762], [5.818, 9.077, 15.553], [3.544, 8.651, 16.896], [0.138, 9.904, 15.775], [0.8, 8.388, 16.838], [9.864, 1.339, 15.992], [9.448, 2.135, 18.596], [2.286, 0.767, 13.007], [7.51, 7.196, 13.241], [3.688, 4.866, 15.562], [0.701, 4.868, 18.334]]}, "run_times": ["melt and quench of 2 cells with the learned potential PET-MAD, 64 runs (167 atoms): 2,119 to 5,516 s each on 4 vCPUs (AMD EPYC, Intel Xeon).", "r²SCAN relaxation, 127 runs (167 atoms): 116 to 1,240 s each on 16 vCPUs (AMD EPYC, Intel Xeon).", "HSE06 single point, 4 runs (167 atoms): 439 to 842 s each on 16 vCPUs (AMD EPYC, Intel Xeon)."]}